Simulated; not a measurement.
{"formula": "Zn3WN4", "space_group": "I-42m", "property": "electric field gradients and quadrupole couplings", "method": {"name": "r²SCAN", "program": "dft", "known_error": "In our tests on 74 crystals, 83 quadrupole couplings of various elements lay typically 10% from the measured ones, and within 25% four times in five, though small ones can be far off."}, "notes": ["The gradients are for atoms at rest. Vzz is the tensor's principal value of largest size. A coupling is the size of eQVzz/h, for the isotope's tabulated quadrupole moment Q (Stone, IAEA, INDC(NDS)-0833, 2021). A site's number counts its element's sites in the structure's order.", "Spin–orbit coupling is left out, which can move the gradients at and beside W. In our tests it moved some heavy elements' by next to nothing, and Bi's in Bi₂Se₃ by over half.", "We haven't compared a gradient at W with measurement, so the known error doesn't cover it.", "The remaining notes are on the crystal's structure and ground state.", "The gap in r²SCAN is typically 20 to 30% too narrow, by our tests."], "caution": "The crystal's structure or ground state is in some doubt; see the notes after the results.", "structure": {"cell": {"a": 4.615, "c": 9.114}, "sites": [["Zn", "2a", 0, 0, 0], ["Zn", "4d", 0, 0.5, 0.25], ["W", "2b", 0, 0, 0.5], ["N", "8i", 0.2341, 0.2341, 0.3813]], "relaxed_in": "r²SCAN", "starting_structure": "a calculated one from the Alexandria database"}, "values": {"sites": {"Zn1": {"Vzz_1e21_V_per_m2": 3.25, "asymmetry": 0.0, "isotope": "67Zn", "quadrupole_coupling_size_MHz": 9.6, "highest_NQR_line_MHz": 2.88}, "Zn2": {"Vzz_1e21_V_per_m2": -1.03, "asymmetry": 0.0, "isotope": "67Zn", "quadrupole_coupling_size_MHz": 3.05, "highest_NQR_line_MHz": 0.916}, "W": {"Vzz_1e21_V_per_m2": 0.88, "asymmetry": 0.0}, "N": {"Vzz_1e21_V_per_m2": -1.29, "asymmetry": 0.1, "Vzz_axis": "towards a neighbouring W", "isotope": "14N", "quadrupole_coupling_size_MHz": 0.637, "highest_NQR_line_MHz": 0.494}}}, "ground_state": {"method": "r²SCAN", "program": "dft", "energy_above_hull_meV_per_atom": 11, "magnetic_order": "none"}, "notes_on_the_results": {"notes": ["Among the atoms of N, Vzz lies along 4 different directions.", "By Löwdin's projections, N's p orbital along the axis of Vzz holds 1.48 electrons, and the two across it 1.54 each on average. These counts move charge from anions to cations, so they compare only between sites with like neighbours, and to about 0.03 electron. In our tests an imbalance of under 0.2 electron followed the gradient poorly.", "The remaining notes are on the crystal's structure and ground state.", "The crystal lies 11 meV per atom above another structure of this formula, one from the Materials Project in space group Pmn2_1."]}, "run_times": {"this_property": ["r²SCAN single point with electric field gradients (8 atoms, 400 k-points): 10 s on 4 vCPUs (AMD EPYC).", "r²SCAN single point (8 atoms, 400 k-points): 10 s on 4 vCPUs (AMD EPYC).", "Together these used 80 vCPU-seconds."]}}